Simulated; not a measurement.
{"formula": "YbAs", "space_group": "Fm-3m", "property": "the band gap in LAK, TASK, mTASK or HLE17, semilocal stand-ins for a hybrid", "method": {"name": "a meta-GGA made for gaps, starting from the crystal as relaxed in r²SCAN", "program": "VASP 6.6.1", "settings": {"functional": "TASK"}, "in_general": "Each meta-GGA is self-consistent on the ground state's structure and magnetic order, without spin–orbit coupling. Against measured gaps, our mean signed errors for s–p semiconductors and for insulators over 4.5 eV were: TASK +0.1 and −0.5 eV, mTASK +0.4 and +0.5, LAK −0.2 and −2.4, HLE17 −0.3 and −1.7, and r²SCAN −0.6 and −2.5. All were low for oxides with empty d shells, and TASK averaged −0.7 in oxides and fluorides. VASP gives the levels, and our own scripts find the band edges. Any check in GPAW calls Libxc through a wrapper of our own for LAK and HLE17, and makes some of its PAW files afresh."}, "structure": {"cell": {"a": 5.777}, "sites": [["Yb", "4a", 0, 0, 0], ["As", "4b", 0.5, 0.5, 0.5]], "relaxed_in": "r²SCAN", "starting_structure": "a measured one from the Crystallography Open Database"}, "values": {"band_gap_in_TASK_in_eV": null, "excess_of_the_least_direct_gap_over_the_band_gap_in_TASK_in_eV": null}, "notes_on_the_results": {"notes": ["Band gap in TASK, by VASP, on the structure and in the magnetic order that r²SCAN gave: not settled, since the electrons did not reach self-consistency."]}, "run_times": {"this_calculation": ["VASP, TASK ground state and band-edge search, including its r²SCAN start, with its SCF unconverged (4 atoms, 216 k-points, spin-polarised): 23 min on 16 vCPUs (Intel Xeon)."]}}